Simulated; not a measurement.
{"series": "ZnO with 8 Na on cation sites and 8 X on cation sites, in a cell of 48 formula units, stress-free", "what_changes": "the element X", "about": "These values are gathered from the members' own records, and the series may have further members that aren't given here. A pair of members is compared in the methods that have both. The methods disagree on it if two put it in opposite orders, each by more than any stated margin, and it's otherwise too close to tell if one is within that margin. Signs are counted likewise. A percentage is null where the mean size is within the margin. Agreement between methods doesn't show that they're right.", "quantities": [{"quantity": "the rock salt phase's energy over the wurtzite phase's, in meV per formula unit", "methods_and_checks": ["DFT, from structures that the learned potential PET-MAD proposed. Each semilocal functional has its own relaxations, and any other method is a single point on those of r²SCAN+rVV10. Rock salt's cations are always quasi-random. The nearest checks against measurements follow, for r²SCAN+rVV10. The dopant's share past which rock salt is lower than wurtzite, against where it first appears in films: 33% off on 4 values (mark 25%). This missed our marks. It's 49% against 35 to 40% in AlScN, 37% against 58% in ZnMgO, and 19% against 30% in AlCrN."], "members": [{"member": "B", "note": "No value, as the rock salt phase distorted past our own limit of 0.40 Å rms."}, {"member": "Al", "r²SCAN+rVV10": 9.7, "r²SCAN": 60.4, "PBEsol": 58.9, "LDA": 28.5, "HSE06": 110.3}, {"member": "Ga", "r²SCAN+rVV10": 10.3, "r²SCAN": 64.6, "PBEsol": 77.6, "LDA": 48.3, "HSE06": 126.6}, {"member": "In", "r²SCAN+rVV10": -57.2, "r²SCAN": -3.9, "PBEsol": 21.9, "LDA": -4.9, "HSE06": 57.9}, {"member": "Y", "r²SCAN+rVV10": -36.5, "r²SCAN": 6.4, "PBEsol": 17.0, "LDA": -3.3, "HSE06": 50.2}], "agreement": {"margin": 2.0, "all methods": {"on_each_member's_sign": {"agree": 2, "disagree": 2}, "on_each_pair's_order": {"agree": 4, "disagree": 1, "too_close_to_tell": 1}}, "r²SCAN against r²SCAN+rVV10": {"on_each_member's_sign": {"agree": 3, "disagree": 1}, "on_each_pair's_order": {"agree": 5, "disagree": 0, "too_close_to_tell": 1}, "mean_difference": 50.3, "mean_absolute_difference_as_percent_of_the_mean_size": 177.0, "mean_absolute_difference_in_changes_between_members_as_percent_of_their_mean_size": 14.8}, "PBEsol against r²SCAN+rVV10": {"on_each_member's_sign": {"agree": 2, "disagree": 2}, "on_each_pair's_order": {"agree": 4, "disagree": 1, "too_close_to_tell": 1}, "mean_difference": 62.3, "mean_absolute_difference_as_percent_of_the_mean_size": 219.1, "mean_absolute_difference_in_changes_between_members_as_percent_of_their_mean_size": 41.6}, "LDA against r²SCAN+rVV10": {"on_each_member's_sign": {"agree": 4, "disagree": 0}, "on_each_pair's_order": {"agree": 4, "disagree": 0, "too_close_to_tell": 2}, "mean_difference": 35.6, "mean_absolute_difference_as_percent_of_the_mean_size": 125.2, "mean_absolute_difference_in_changes_between_members_as_percent_of_their_mean_size": 42.3}, "HSE06 against r²SCAN+rVV10": {"on_each_member's_sign": {"agree": 2, "disagree": 2}, "on_each_pair's_order": {"agree": 4, "disagree": 1, "too_close_to_tell": 1}, "mean_difference": 105.0, "mean_absolute_difference_as_percent_of_the_mean_size": 368.2, "mean_absolute_difference_in_changes_between_members_as_percent_of_their_mean_size": 41.5}}}, {"quantity": "the wurtzite phase's gap, in eV", "methods_and_checks": ["DFT, from structures that the learned potential PET-MAD proposed. Each semilocal functional has its own relaxations, and any other method is a single point on those of r²SCAN+rVV10. The gap counts a defect's level. The nearest checks against measurements follow. The HSE06 gap, against AlScN, AlBN, AlYN and ZnMgO films: 12% off on 13 values (mark 10%); the changes are 39% off; 7 of 8 go the right way. This missed our marks."], "members": [{"member": "B", "r²SCAN+rVV10": 1.27, "r²SCAN": 1.29, "PBEsol": 0.82, "LDA": 0.92, "HSE06": 2.48}, {"member": "Al", "r²SCAN+rVV10": 1.07, "r²SCAN": 1.1, "PBEsol": 0.6, "LDA": 0.68, "HSE06": 2.25}, {"member": "Ga", "r²SCAN+rVV10": 0.69, "r²SCAN": 0.72, "PBEsol": 0.27, "LDA": 0.32, "HSE06": 1.84}, {"member": "In", "r²SCAN+rVV10": 0.44, "r²SCAN": 0.45, "PBEsol": 0.1, "LDA": 0.12, "HSE06": 1.5}, {"member": "Y", "r²SCAN+rVV10": 1.47, "r²SCAN": 1.49, "PBEsol": 1.0, "LDA": 1.07, "HSE06": 2.67}], "agreement": {"margin": 0.03, "all methods": {"on_each_member's_sign": {"agree": 5, "disagree": 0}, "on_each_pair's_order": {"agree": 10, "disagree": 0}}, "r²SCAN against r²SCAN+rVV10": {"on_each_member's_sign": {"agree": 5, "disagree": 0}, "on_each_pair's_order": {"agree": 10, "disagree": 0}, "mean_difference": 0.022, "mean_absolute_difference_as_percent_of_the_mean_size": 2.2, "mean_absolute_difference_in_changes_between_members_as_percent_of_their_mean_size": 1.9}, "PBEsol against r²SCAN+rVV10": {"on_each_member's_sign": {"agree": 5, "disagree": 0}, "on_each_pair's_order": {"agree": 10, "disagree": 0}, "mean_difference": -0.43, "mean_absolute_difference_as_percent_of_the_mean_size": 43.5, "mean_absolute_difference_in_changes_between_members_as_percent_of_their_mean_size": 11.7}, "LDA against r²SCAN+rVV10": {"on_each_member's_sign": {"agree": 5, "disagree": 0}, "on_each_pair's_order": {"agree": 10, "disagree": 0}, "mean_difference": -0.366, "mean_absolute_difference_as_percent_of_the_mean_size": 37.0, "mean_absolute_difference_in_changes_between_members_as_percent_of_their_mean_size": 7.6}, "HSE06 against r²SCAN+rVV10": {"on_each_member's_sign": {"agree": 5, "disagree": 0}, "on_each_pair's_order": {"agree": 10, "disagree": 0}, "mean_difference": 1.16, "mean_absolute_difference_as_percent_of_the_mean_size": 117.4, "mean_absolute_difference_in_changes_between_members_as_percent_of_their_mean_size": 13.3}}}, {"quantity": "the barrier to uniform reversal by the layered hexagonal structure, in meV per formula unit", "methods_and_checks": ["DFT, from structures that the learned potential PET-MAD proposed. Each semilocal functional has its own relaxations, and any other method is a single point on those of r²SCAN+rVV10. A barrier is its top over the starting state, so it leaves out the larger climb from any lower structure on the way. Barriers have no measured values. The nearest checks against measurements follow, for r²SCAN+rVV10. The steepest slope of a uniform reversal's energy against its polarisation, in stress-free cells, against alloy films' coercive fields: 4.0 times as large on 9 values (mark 50%). This missed our marks. In clamped AlScN it's 6 times. Films switch by nuclei and moving walls. That slope's relative changes, against those of coercive fields: the changes are 39% off; 12 of 14 go the right way. This met our marks."], "members": [{"member": "B", "note": "Its own record lists a doubt. In PBEsol the band by the layered hexagonal structure settled on another way than in r²SCAN+rVV10, so its top (141.2 meV per formula unit) isn't counted as this route's barrier. In LDA the band by the layered hexagonal structure settled on another way than in r²SCAN+rVV10, so its top (148.5 meV per formula unit) isn't counted as this route's barrier.", "r²SCAN+rVV10": 147.3, "r²SCAN": 149.5, "HSE06": 157.2}, {"member": "Al", "r²SCAN+rVV10": 66.5, "r²SCAN": 78.0, "PBEsol": 73.6, "LDA": 64.0, "HSE06": 89.5}, {"member": "Ga", "r²SCAN+rVV10": 62.0, "r²SCAN": 74.2, "PBEsol": 76.3, "LDA": 68.0, "HSE06": 88.8}, {"member": "In", "r²SCAN+rVV10": 27.6, "r²SCAN": 37.4, "PBEsol": 45.2, "LDA": 39.0, "HSE06": 49.0}, {"member": "Y", "r²SCAN+rVV10": 36.3, "r²SCAN": 44.3, "PBEsol": 44.9, "LDA": 42.6, "HSE06": 51.7}], "agreement": {"margin": 2.0, "all methods": {"on_each_member's_sign": {"agree": 5, "disagree": 0}, "on_each_pair's_order": {"agree": 8, "disagree": 1, "too_close_to_tell": 1}}, "r²SCAN against r²SCAN+rVV10": {"on_each_member's_sign": {"agree": 5, "disagree": 0}, "on_each_pair's_order": {"agree": 10, "disagree": 0}, "mean_difference": 8.74, "mean_absolute_difference_as_percent_of_the_mean_size": 12.9, "mean_absolute_difference_in_changes_between_members_as_percent_of_their_mean_size": 8.7}, "HSE06 against r²SCAN+rVV10": {"on_each_member's_sign": {"agree": 5, "disagree": 0}, "on_each_pair's_order": {"agree": 9, "disagree": 0, "too_close_to_tell": 1}, "mean_difference": 19.3, "mean_absolute_difference_as_percent_of_the_mean_size": 28.4, "mean_absolute_difference_in_changes_between_members_as_percent_of_their_mean_size": 15.4}, "PBEsol against r²SCAN+rVV10": {"on_each_member's_sign": {"agree": 4, "disagree": 0}, "on_each_pair's_order": {"agree": 4, "disagree": 1, "too_close_to_tell": 1}, "mean_difference": 11.9, "mean_absolute_difference_as_percent_of_the_mean_size": 24.7, "mean_absolute_difference_in_changes_between_members_as_percent_of_their_mean_size": 26.1}, "LDA against r²SCAN+rVV10": {"on_each_member's_sign": {"agree": 4, "disagree": 0}, "on_each_pair's_order": {"agree": 5, "disagree": 1}, "mean_difference": 5.3, "mean_absolute_difference_as_percent_of_the_mean_size": 13.6, "mean_absolute_difference_in_changes_between_members_as_percent_of_their_mean_size": 29.5}}}, {"quantity": "the barrier on the lowest free path found, in meV per formula unit", "methods_and_checks": ["DFT, from structures that the learned potential PET-MAD proposed. Each semilocal functional has its own relaxations, and any other method is a single point on those of r²SCAN+rVV10. A barrier is its top over the starting state, so it leaves out the larger climb from any lower structure on the way. On a free path the rows of atoms needn't reverse in step, so its barrier depends on the cell's size. The main method is r²SCAN+rVV10. The other methods have only the saddle that is highest in the main one. Barriers have no measured values. The nearest checks against measurements follow, for r²SCAN+rVV10. The steepest slope of a uniform reversal's energy against its polarisation, in stress-free cells, against alloy films' coercive fields: 4.0 times as large on 9 values (mark 50%). This missed our marks. In clamped AlScN it's 6 times. Films switch by nuclei and moving walls. That slope's relative changes, against those of coercive fields: the changes are 39% off; 12 of 14 go the right way. This met our marks."], "members": [{"member": "B", "note": "Its own record lists a doubt. In PBEsol no saddle was found near the free path's top, so it has no value there.", "r²SCAN+rVV10": 64.2, "r²SCAN": 58.6, "LDA": 52.9, "HSE06": 54.8}, {"member": "Al", "r²SCAN+rVV10": 42.0, "r²SCAN": 41.4, "PBEsol": 38.6, "LDA": 39.9, "HSE06": 40.6}, {"member": "Ga", "r²SCAN+rVV10": 46.2, "r²SCAN": 42.8, "PBEsol": 40.4, "LDA": 45.6, "HSE06": 39.1}, {"member": "In", "note": "Its own record lists a doubt. In r²SCAN, PBEsol and LDA no saddle was found near the free path's top, so it has no value there.", "r²SCAN+rVV10": 19.2, "HSE06": 43.2}, {"member": "Y", "r²SCAN+rVV10": 21.3, "r²SCAN": 21.1, "PBEsol": 20.3, "LDA": 22.2, "HSE06": 20.7}], "agreement": {"margin": 2.0, "all methods": {"on_each_member's_sign": {"agree": 5, "disagree": 0}, "on_each_pair's_order": {"agree": 6, "disagree": 3, "too_close_to_tell": 1}}, "HSE06 against r²SCAN+rVV10": {"on_each_member's_sign": {"agree": 5, "disagree": 0}, "on_each_pair's_order": {"agree": 6, "disagree": 3, "too_close_to_tell": 1}, "mean_difference": 1.1, "mean_absolute_difference_as_percent_of_the_mean_size": 22.0, "mean_absolute_difference_in_changes_between_members_as_percent_of_their_mean_size": 63.8}, "r²SCAN against r²SCAN+rVV10": {"on_each_member's_sign": {"agree": 4, "disagree": 0}, "on_each_pair's_order": {"agree": 5, "disagree": 0, "too_close_to_tell": 1}, "mean_difference": -2.45, "mean_absolute_difference_as_percent_of_the_mean_size": 5.6, "mean_absolute_difference_in_changes_between_members_as_percent_of_their_mean_size": 14.3}, "LDA against r²SCAN+rVV10": {"on_each_member's_sign": {"agree": 4, "disagree": 0}, "on_each_pair's_order": {"agree": 6, "disagree": 0}, "mean_difference": -3.28, "mean_absolute_difference_as_percent_of_the_mean_size": 8.6, "mean_absolute_difference_in_changes_between_members_as_percent_of_their_mean_size": 28.7}, "PBEsol against r²SCAN+rVV10": {"on_each_member's_sign": {"agree": 3, "disagree": 0}, "on_each_pair's_order": {"agree": 2, "disagree": 0, "too_close_to_tell": 1}, "mean_difference": -3.4, "mean_absolute_difference_as_percent_of_the_mean_size": 9.3, "mean_absolute_difference_in_changes_between_members_as_percent_of_their_mean_size": 19.3}}}, {"quantity": "the polarisation that reverses by the layered hexagonal structure, in μC/cm²", "methods_and_checks": ["DFT, from structures that the learned potential PET-MAD proposed. Each semilocal functional has its own relaxations, and any other method is a single point on those of r²SCAN+rVV10. The nearest checks against measurements follow, for r²SCAN+rVV10. The polarisation, against the remanent one of AlScN, AlBN, AlYN, AlGdN, GaScN and ZnMgO films: 7% off on 15 values (mark 10%); the changes are 37% off; 6 of 6 go the right way. This met our marks."], "members": [{"member": "B", "r²SCAN+rVV10": 88.2, "r²SCAN": 87.8, "PBEsol": 88.7, "LDA": 91.3}, {"member": "Al", "r²SCAN+rVV10": 82.6, "r²SCAN": 82.2, "PBEsol": 82.7, "LDA": 85.1}, {"member": "Ga", "r²SCAN+rVV10": 82.2, "r²SCAN": 81.7, "PBEsol": 82.3, "LDA": 84.7}, {"member": "In", "r²SCAN+rVV10": 74.3, "r²SCAN": 75.0}, {"member": "Y", "r²SCAN+rVV10": 64.1, "r²SCAN": 64.6, "PBEsol": 65.4, "LDA": 66.9}], "agreement": {"margin": 0.3, "all methods": {"on_each_member's_sign": {"agree": 5, "disagree": 0}, "on_each_pair's_order": {"agree": 10, "disagree": 0}}, "r²SCAN against r²SCAN+rVV10": {"on_each_member's_sign": {"agree": 5, "disagree": 0}, "on_each_pair's_order": {"agree": 10, "disagree": 0}, "mean_difference": -0.02, "mean_absolute_difference_as_percent_of_the_mean_size": 0.6, "mean_absolute_difference_in_changes_between_members_as_percent_of_their_mean_size": 5.8}, "PBEsol against r²SCAN+rVV10": {"on_each_member's_sign": {"agree": 4, "disagree": 0}, "on_each_pair's_order": {"agree": 6, "disagree": 0}, "mean_difference": 0.5, "mean_absolute_difference_as_percent_of_the_mean_size": 0.6, "mean_absolute_difference_in_changes_between_members_as_percent_of_their_mean_size": 5.5}, "LDA against r²SCAN+rVV10": {"on_each_member's_sign": {"agree": 4, "disagree": 0}, "on_each_pair's_order": {"agree": 6, "disagree": 0}, "mean_difference": 2.73, "mean_absolute_difference_as_percent_of_the_mean_size": 3.4, "mean_absolute_difference_in_changes_between_members_as_percent_of_their_mean_size": 2.9}}}]}